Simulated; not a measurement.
{"material": "amorphous LaAlO₃", "defect": "As in place of O", "method": "These results are calculated by density functional theory, in the hybrid HSE06 unless a key names another functional. The film is modelled by 6 periodic cells, with no surface, which were chosen from 8 for a low energy and a wide gap. First the learned potential PET-MAD-S 1.6 quenched them from the melt at about 60 K/ps, with springs to keep hot anions from pairing. r²SCAN then aged each by keeping whichever of over 100 local disturbances lowered it, and r²SCAN+rVV10 relaxed it to zero stress. Plain r²SCAN then relaxed its atoms once more. Each site is a random O atom of a cell. The film only relaxes about the defect, and isn't melted or annealed with it, so an impurity that was there during growth may be bonded otherwise. Our plane-wave PAW DFT code relaxed each charge at fixed volume and spin, first in r²SCAN (500 eV) from distorted starts and from the neighbouring charges' structures, and then in HSE06 (450 eV) from the best of those, at the k-point (¼, ¼, ¼), with Γ too for the band edges. Spin–orbit coupling and zero-point motion are left out. Charged cells have Kumagai and Oba's correction, and vertical levels that of Gake et al., both in our own code, with the film's dielectric constants from perturbation theory in r²SCAN, at Γ in one to three of its cells.", "known_error": "In our tests, mostly on vacancies, H and main-group guests in oxides and nitrides, a site's thermodynamic level in HSE06 moved by 0.05 eV in VASP at the same structures (root mean square), by 0.2 in a cell four times as large, and by 0.2 with 60% more starts, which moved a mean of six sites by 0.1. Most hardly moved, and a few by 1 eV or more. Those starts moved HSE06's vertical levels by 0.4 eV, and formation energies in both HSE06 and r²SCAN by 0.2, apart from two sites in Si₃N₄. Where we compared them, HSE06's gaps of such cells lay from about 1.5 eV under measured ones (SiO₂ and AlN) to about 1 over (Nb₂O₅), so whether a level near an edge is in a real film's gap isn't settled.", "check_against_measurements": "In HSE06, eleven vertical levels in amorphous oxides were 0.9 eV from measured absorption, photoemission and detrapping energies (root mean square), which misses our bar of 0.6, though an absorption also has the attraction that these leave out. The error in a change was 1.2 eV, against 2.1 for predicting none. HSE06's thermodynamic levels in two silicate glasses failed against redox potentials in melts: under 80% of pairs were in order, and changes were worse than predicting none. A melt compensates each charge and these cells don't, and the errors follow the defect's charge, by about 1 eV for each unit.", "definitions": "A level is the Fermi level at which two relaxed charges are equal in energy, whatever barrier lies between them. A vertical level keeps the atoms of its first charge, and has no attraction between electron and hole. Each method's edges are its own highest filled and lowest empty levels of the same cell with nothing added. They can be tail states, and they and the film's own traps can lie on the miscoordinated atoms that a fast quench leaves. U is the level at which a charge gains an electron less that at which it loses one. It is given only at sites where every carrier is on or beside the defect, so its mean needn't be the difference of the mean levels. A carrier counts as spread if under about half of it lies in a sphere of 15 atoms' volume. So small a cell can't hold a shallow, hydrogen-like state. A state with no unpaired electron is spin-restricted. Each method has its own state of each charge, which is the lowest that it found, except that one with a spread carrier has to be 0.7 eV lower to count, and one with a carrier trapped elsewhere 0.5 eV. Charges that weren't tried can be lower, as the film itself can trap further carriers. A bond is any contact within 0.45 Å of the covalent radii's sum that no third atom bridges at over 80°. Formation energies have the Fermi level at the method's own valence edge, and exchange atoms with black As and O₂ molecules. They leave out what the glass itself gained, where undoing the defect shows a gain. An atom's spin or share is that in its Voronoi cell.", "charges_tried": ["+1", "0", "−1"], "site": "1 of 6", "place_angstrom": [6.22, 4.05, 8.69], "bonds_of_the_O_that_was_there_in_r2scan": "Al at 1.76, La at 2.40, La at 2.50, La at 2.50 Å", "the_host_cells_atoms_by_number_of_bonds_in_r2scan": {"Al": {"4": 18, "5": 3}, "La": {"6": 6, "7": 9, "8": 5, "9": 1}, "O": {"3": 19, "4": 42, "5": 2}}, "structure_before_relaxing_made_from_the_r2scan_host": {"lattice_angstrom": [[11.308, -0.097, 0.206], [-0.097, 11.416, 0.007], [0.204, 0.007, 11.607]], "positions_angstrom": {"Al1": [1.47, 2.74, 6.25], "Al2": [2.61, 8.55, 4.9], "Al3": [5.11, 5.37, 9.05], "Al4": [10.72, 0.56, 5.37], "Al5": [3.9, 3.0, 1.41], "Al6": [9.84, 9.94, 7.42], "Al7": [2.59, 4.5, 3.79], "Al8": [10.85, 7.65, 5.43], "Al9": [9.4, 4.23, 0.49], "Al10": [3.88, 0.74, 11.05], "Al11": [4.68, 2.21, 4.29], "Al12": [1.26, 10.45, 0.66], "Al13": [3.54, 9.13, 10.35], "Al14": [1.08, 6.88, 10.67], "Al15": [7.06, 7.38, 7.76], "Al16": [10.46, 9.15, 10.4], "Al17": [0.74, 9.8, 3.15], "Al18": [0.61, 4.41, 1.35], "Al19": [4.67, 7.02, 3.39], "Al20": [3.34, 0.16, 5.91], "Al21": [7.64, 9.97, 2.11], "La22": [6.93, 4.98, 2.39], "La23": [7.05, 3.17, 10.75], "La24": [7.0, 4.27, 6.32], "La25": [4.63, 10.68, 2.52], "La26": [1.61, 1.46, 2.86], "La27": [2.09, 5.69, 7.29], "La28": [3.55, 5.96, 0.56], "La29": [10.14, 7.19, 1.77], "La30": [7.06, 10.79, 10.01], "La31": [7.03, 7.64, 11.42], "La32": [4.37, 8.85, 7.37], "La33": [9.77, 5.81, 8.59], "La34": [1.37, 3.31, 9.9], "La35": [1.24, 11.2, 8.58], "La36": [10.24, 0.76, 11.65], "La37": [6.98, 11.3, 6.13], "La38": [7.73, 7.98, 4.71], "La39": [4.73, 2.14, 8.08], "La40": [10.33, 4.53, 4.85], "La41": [9.42, 1.89, 8.11], "La42": [8.16, 1.67, 3.16], "O43": [8.83, -0.09, 1.9], "O44": [5.46, 1.11, 10.31], "O45": [1.05, 4.07, 3.05], "O46": [3.28, 5.95, 3.18], "O47": [8.37, 1.33, 10.23], "O48": [2.42, 3.74, 0.78], "O49": [3.03, 7.37, 6.08], "O50": [0.83, 0.72, 0.96], "O51": [9.27, 3.98, 6.99], "O52": [4.03, 8.61, 3.82], "O53": [9.3, 4.18, 10.26], "O54": [8.14, 8.28, 2.21], "O55": [8.94, 9.78, 10.97], "O56": [5.25, 9.03, 9.96], "O57": [11.01, 3.25, 0.4], "O58": [10.76, 9.21, 8.68], "O59": [0.01, 11.2, 3.86], "O60": [0.2, 9.25, 1.59], "O61": [5.29, 3.91, 0.98], "O62": [2.28, 4.11, 5.46], "O63": [8.03, 6.43, 6.65], "O64": [5.95, 1.5, 3.35], "O65": [5.06, 2.96, 5.77], "O66": [0.86, 5.82, 9.3], "O67": [6.89, 10.2, 3.76], "O68": [5.47, 5.98, 10.64], "O69": [3.55, 4.52, 8.88], "O70": [0.3, 2.2, 5.05], "O71": [9.04, 0.99, 5.26], "O72": [10.21, 4.85, 2.09], "O73": [9.87, 6.86, 4.19], "O74": [2.8, 9.53, 8.83], "O75": [7.05, 1.78, 7.45], "O76": [2.47, 1.4, 6.81], "O77": [3.68, 3.2, 3.19], "O78": [5.31, 6.98, 1.72], "O79": [2.21, 10.49, 2.44], "O80": [11.23, 1.38, 9.61], "O81": [0.78, 3.56, 7.61], "O82": [0.45, 10.33, 10.75], "O83": [5.43, 6.63, 7.86], "O84": [3.59, 0.8, 4.32], "O85": [8.13, 3.95, 4.2], "O86": [8.21, 5.77, 0.66], "O87": [6.28, 10.05, 0.96], "O88": [6.06, 6.34, 4.24], "O89": [0.99, 5.96, 0.57], "O90": [4.71, 11.34, 6.86], "O91": [3.79, 1.29, 1.13], "O92": [8.23, 3.04, 1.16], "O93": [2.86, 1.42, 9.79], "O94": [11.26, 6.31, 6.47], "O95": [3.17, 10.48, 11.45], "O96": [10.81, 7.54, 10.97], "O97": [0.94, 8.45, 4.29], "O98": [9.76, 8.92, 5.99], "O99": [7.98, 7.35, 9.24], "O100": [2.65, 7.69, 10.85], "O101": [6.69, 8.86, 6.8], "O102": [10.95, -0.05, 6.99], "O103": [2.56, 10.01, 5.87], "O104": [8.41, 10.8, 7.94], "As105": [6.22, 4.05, 8.69]}}, "gap_in_hse06_ev": 5.22, "gap_in_r2scan_ev": 4.06, "levels": [{"charges": "+1/0", "above_valence_edge_in_hse06_ev": 3.72, "below_conduction_edge_in_hse06_ev": 1.5, "above_valence_edge_in_r2scan_ev": 2.82}, {"charges": "0/−1", "above_valence_edge_in_hse06_ev": 3.08, "below_conduction_edge_in_hse06_ev": 2.14, "above_valence_edge_in_r2scan_ev": 2.38}, {"charges": "+1/−1", "above_valence_edge_in_hse06_ev": 3.4, "below_conduction_edge_in_hse06_ev": 1.82, "above_valence_edge_in_r2scan_ev": 2.6}], "vertical_levels": [{"from_charge": "0", "to_charge": "+1", "above_valence_edge_in_hse06_ev": 1.26, "below_conduction_edge_in_hse06_ev": 3.96}, {"from_charge": "0", "to_charge": "−1", "above_valence_edge_in_hse06_ev": 4.22, "below_conduction_edge_in_hse06_ev": 1.0}, {"from_charge": "−1", "to_charge": "0", "above_valence_edge_in_hse06_ev": 2.03, "below_conduction_edge_in_hse06_ev": 3.19}], "u_by_charge_in_hse06_ev": {"0": -0.64}, "states_in_hse06": [{"charge": "+1", "unpaired_electrons": 0, "carriers": "on or beside the defect", "lowest_of_the_charges_tried_at_fermi_levels": "below 3.40 eV", "formation_energy_in_r2scan_ev": 3.15, "correction_included_in_hse06_ev": 0.21, "bonds_of_the_added_As": "O at 1.92, Al at 2.46, La at 3.26, La at 3.56 Å", "new_bonds_between_anions": ["O75–As105 at 1.92 Å"], "unpaired_electrons_tried_in_either_method": [0, 2], "starts": {"HSE06": 1, "r²SCAN": 15}, "largest_force_ev_per_angstrom": 0.011, "relaxed_positions_of_atoms_that_moved_over_0.15_angstrom": {"Al5": [3.78, 2.83, 1.51], "Al6": [9.77, 10.06, 7.34], "Al9": [9.16, 4.5, 0.34], "Al10": [3.81, 0.52, 11.04], "Al11": [5.05, 2.27, 4.2], "Al12": [1.22, 10.17, 0.47], "Al13": [3.51, 8.97, 10.37], "Al14": [1.08, 6.7, 10.59], "Al16": [10.39, 8.98, 10.29], "Al17": [0.72, 9.92, 3.26], "Al18": [0.49, 4.21, 1.47], "Al20": [3.76, 0.2, 5.92], "Al21": [7.52, 10.13, 2.13], "La22": [6.74, 4.85, 2.35], "La23": [6.75, 1.77, 11.94], "La24": [7.12, 4.38, 6.25], "La25": [4.46, 10.42, 2.57], "La26": [1.35, 1.5, 2.7], "La28": [3.51, 5.76, 0.59], "La30": [7.12, 10.52, 9.73], "La34": [1.2, 3.39, 9.95], "La36": [10.28, 0.45, 11.71], "La37": [6.93, 11.3, 5.85], "La39": [4.66, 2.15, 8.29], "La40": [10.49, 4.71, 5.04], "La41": [9.4, 2.02, 8.39], "La42": [8.83, 2.14, 3.1], "O43": [8.36, 0.28, 1.8], "O44": [5.38, 0.68, 10.23], "O45": [1.0, 4.39, 3.16], "O46": [3.51, 5.66, 3.16], "O47": [8.34, 1.02, 10.39], "O48": [2.21, 3.37, 1.0], "O50": [0.97, 0.4, 0.83], "O51": [9.43, 4.04, 7.07], "O52": [3.9, 8.43, 3.74], "O53": [10.17, 4.15, 10.43], "O54": [8.24, 8.53, 2.24], "O57": [10.9, 2.48, 1.75], "O58": [10.62, 9.23, 8.59], "O59": [-0.34, 11.25, 3.73], "O60": [0.47, 9.14, 1.7], "O61": [5.04, 3.84, 0.97], "O64": [6.35, 2.4, 3.05], "O65": [5.33, 2.91, 5.78], "O66": [0.94, 5.85, 9.09], "O68": [5.31, 6.12, 10.64], "O69": [3.71, 4.46, 8.77], "O71": [8.95, 1.11, 5.27], "O72": [10.22, 4.97, 1.71], "O73": [9.98, 6.97, 4.16], "O75": [7.03, 2.52, 7.96], "O76": [2.67, 1.36, 6.64], "O77": [3.56, 2.88, 3.31], "O79": [2.24, 10.74, 3.06], "O80": [11.2, 1.33, 9.76], "O81": [0.94, 3.36, 7.68], "O82": [0.4, 10.11, 10.65], "O84": [4.66, 0.56, 4.46], "O85": [8.35, 4.22, 4.22], "O86": [8.09, 5.93, 0.59], "O89": [1.08, 5.42, 0.19], "O90": [4.95, 11.4, 7.14], "O91": [4.03, 1.16, 1.06], "O92": [8.12, 3.28, 1.07], "O95": [3.17, 10.26, 11.58], "O96": [10.82, 7.4, 10.91], "O97": [0.94, 8.65, 4.5], "O99": [7.99, 7.56, 9.23], "O100": [2.57, 7.6, 10.95], "O103": [2.94, 10.07, 5.9], "O104": [8.35, 11.01, 7.77], "As105": [7.02, 3.79, 9.4]}}, {"charge": "0", "unpaired_electrons": 1, "carriers": "on or beside the defect", "formation_energy_in_r2scan_ev": 5.98, "bonds_of_the_added_As": "Al at 2.42, La at 3.13, La at 3.19, La at 3.24, La at 3.27, La at 3.44 Å", "atoms_with_most_spin": [{"atom": "As105", "spin": 0.67}, {"atom": "O75", "spin": 0.13, "from_the_added_atom_angstrom": 2.9, "bonds": "La at 2.41, La at 2.41, La at 2.45, La at 2.59 Å"}], "unpaired_electrons_tried_in_either_method": [1], "starts": {"HSE06": 1, "r²SCAN": 17}, "largest_force_ev_per_angstrom": 0.03, "relaxed_positions_of_atoms_that_moved_over_0.15_angstrom": {"Al5": [3.74, 2.83, 1.46], "Al9": [9.12, 4.53, 0.32], "Al10": [3.82, 0.52, 10.99], "Al11": [4.98, 2.34, 4.2], "Al12": [1.21, 10.16, 0.43], "Al13": [3.48, 8.96, 10.34], "Al14": [1.06, 6.7, 10.58], "Al16": [10.38, 8.96, 10.27], "Al18": [0.46, 4.2, 1.43], "Al20": [3.71, 0.19, 5.91], "Al21": [7.5, 10.14, 2.14], "La22": [6.72, 4.85, 2.37], "La23": [6.73, 1.82, 11.88], "La24": [7.11, 4.33, 6.23], "La25": [4.5, 10.48, 2.6], "La26": [1.33, 1.49, 2.67], "La27": [2.27, 5.62, 7.23], "La28": [3.46, 5.79, 0.63], "La30": [7.12, 10.48, 9.71], "La31": [6.85, 7.67, 11.47], "La34": [1.18, 3.36, 9.91], "La36": [10.26, 0.44, 11.67], "La37": [6.94, 11.43, 5.97], "La39": [4.78, 2.14, 8.22], "La40": [10.5, 4.67, 5.03], "La41": [9.24, 2.01, 8.37], "La42": [8.8, 2.12, 3.09], "O43": [8.32, 0.29, 1.75], "O44": [5.4, 0.68, 10.2], "O45": [1.0, 4.41, 3.11], "O46": [3.5, 5.68, 3.19], "O47": [8.3, 1.01, 10.38], "O48": [2.16, 3.33, 0.94], "O50": [0.94, 0.37, 0.81], "O51": [9.44, 4.02, 7.04], "O52": [3.91, 8.45, 3.72], "O53": [10.16, 4.17, 10.43], "O54": [8.26, 8.56, 2.28], "O57": [10.87, 2.47, 1.75], "O58": [10.64, 9.15, 8.57], "O59": [-0.31, 11.21, 3.69], "O60": [0.49, 9.11, 1.67], "O61": [5.0, 3.87, 0.96], "O64": [6.32, 2.43, 3.07], "O65": [5.14, 3.17, 5.7], "O66": [0.95, 5.87, 9.07], "O68": [5.15, 6.24, 10.65], "O69": [3.73, 4.43, 8.78], "O72": [10.2, 4.97, 1.68], "O75": [7.04, 2.01, 7.39], "O76": [2.65, 1.37, 6.63], "O77": [3.5, 2.89, 3.26], "O79": [2.26, 10.73, 3.03], "O81": [0.97, 3.38, 7.66], "O82": [0.39, 10.11, 10.62], "O84": [4.63, 0.64, 4.49], "O85": [8.35, 4.19, 4.21], "O86": [8.07, 5.97, 0.63], "O89": [1.06, 5.41, 0.16], "O90": [4.87, 11.35, 7.15], "O91": [4.04, 1.17, 1.01], "O92": [8.1, 3.3, 1.06], "O95": [3.16, 10.28, 11.53], "O96": [10.79, 7.38, 10.92], "O97": [0.94, 8.61, 4.44], "O99": [7.95, 7.58, 9.25], "O100": [2.52, 7.63, 10.97], "O103": [2.9, 10.06, 5.85], "O104": [8.42, 10.95, 7.8], "As105": [7.07, 3.97, 9.48]}}, {"charge": "−1", "unpaired_electrons": 0, "lowest_of_the_charges_tried_at_fermi_levels": "above 3.40 eV", "formation_energy_in_r2scan_ev": 8.35, "correction_included_in_hse06_ev": -0.03, "bonds_of_the_added_As": "Al at 2.36, La at 3.07, La at 3.10, La at 3.22, La at 3.23, La at 3.32 Å", "unpaired_electrons_tried_in_either_method": [0], "starts": {"HSE06": 1, "r²SCAN": 8}, "largest_force_ev_per_angstrom": 0.027, "relaxed_positions_of_atoms_that_moved_over_0.15_angstrom": {"Al3": [5.18, 5.42, 9.18], "Al5": [3.74, 2.85, 1.47], "Al9": [9.09, 4.57, 0.31], "Al10": [3.84, 0.55, 10.96], "Al11": [4.96, 2.39, 4.25], "Al12": [1.23, 10.17, 0.43], "Al13": [3.47, 8.97, 10.35], "Al14": [1.05, 6.71, 10.59], "Al16": [10.4, 8.98, 10.28], "Al18": [0.44, 4.2, 1.43], "Al20": [3.71, 0.19, 5.91], "Al21": [7.52, 10.11, 2.11], "La22": [6.74, 4.88, 2.42], "La23": [6.71, 2.03, 11.7], "La25": [4.54, 10.51, 2.57], "La26": [1.33, 1.49, 2.68], "La27": [2.31, 5.62, 7.25], "La28": [3.4, 5.83, 0.7], "La30": [7.14, 10.44, 9.77], "La31": [6.8, 7.6, 11.44], "La34": [1.19, 3.36, 9.9], "La36": [10.26, 0.47, 11.68], "La37": [6.95, 11.37, 5.95], "La39": [4.87, 2.19, 8.16], "La40": [10.52, 4.67, 5.04], "La41": [9.14, 2.03, 8.36], "La42": [8.75, 2.1, 3.09], "O43": [8.32, 0.27, 1.75], "O44": [5.41, 0.71, 10.16], "O45": [1.0, 4.43, 3.09], "O46": [3.49, 5.72, 3.25], "O47": [8.29, 1.03, 10.37], "O48": [2.15, 3.33, 0.94], "O50": [0.93, 0.37, 0.83], "O51": [9.47, 4.02, 7.04], "O52": [3.93, 8.48, 3.72], "O53": [10.19, 4.2, 10.45], "O54": [8.33, 8.58, 2.35], "O57": [10.86, 2.46, 1.78], "O58": [10.65, 9.16, 8.59], "O59": [-0.26, 11.19, 3.7], "O60": [0.53, 9.11, 1.66], "O61": [4.97, 3.94, 0.98], "O64": [6.31, 2.51, 3.14], "O65": [5.06, 3.26, 5.73], "O66": [0.98, 5.89, 9.07], "O67": [6.72, 10.19, 3.73], "O68": [4.98, 6.34, 10.65], "O69": [3.76, 4.42, 8.78], "O72": [10.2, 4.98, 1.67], "O75": [7.05, 1.92, 7.16], "O76": [2.64, 1.37, 6.61], "O77": [3.49, 2.91, 3.27], "O79": [2.3, 10.74, 3.01], "O81": [1.0, 3.4, 7.67], "O82": [0.41, 10.12, 10.62], "O84": [4.64, 0.67, 4.5], "O85": [8.37, 4.21, 4.23], "O86": [8.08, 6.02, 0.7], "O87": [6.19, 9.91, 0.94], "O89": [1.06, 5.42, 0.17], "O90": [4.86, 11.34, 7.15], "O91": [4.08, 1.21, 0.98], "O92": [8.1, 3.33, 1.09], "O95": [3.18, 10.31, 11.52], "O96": [10.78, 7.38, 10.91], "O97": [0.97, 8.6, 4.43], "O99": [7.92, 7.73, 9.25], "O100": [2.46, 7.69, 11.03], "O103": [2.88, 10.06, 5.85], "O104": [8.41, 10.92, 7.83], "As105": [7.11, 4.1, 9.47]}}]}